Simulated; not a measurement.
{"title": "SF₆ breaking its S–F bond, on bare tetragonal SrTiO₃(001), TiO₂-ended", "sort": "an etchant's dissociation", "process": "chemical etching, by neutral molecules or atoms in a vacuum, with no ions, light or solvent", "equation": "the surface + SF₆(g) → 2 F (each on 1 Ti) + SF₄ (on 1 Ti), where S105–F107 is stretched by over a fifth, where the SF₄ is held only through its F, with no bond from its S to the surface", "notation": "A star marks an atom that is bound to the rest of the solid, a dot a dangling bond, and (g) one molecule or atom in the gas.", "surface": "bare tetragonal SrTiO₃(001), TiO₂-ended.", "molecules": ["SF₆, sulfur hexafluoride"], "series": [{"series": "A molecule breaks one of its bonds on a bare surface (the surface: bare tetragonal SrTiO₃(001), TiO₂-ended)", "what_changes": "the etchant", "here": "SF₆"}, {"series": "A molecule breaks one of its bonds on a bare surface (the etchant: SF₆)", "what_changes": "the surface and its site", "here": "bare tetragonal SrTiO₃(001), TiO₂-ended"}], "method": {"slab": "The slab was cut from the bulk crystal, with 5 planes, of which the lowest 2 are held. Its back is bare and relaxed. For this record DFT relaxed all but the 40 held atoms of the slab's 104 (Sr₁₆Ti₂₄O₆₄), in a periodic cell of 11.00 by 11.00 Å at 90° (1.21 nm²) that is 25 Å high.", "dft": "Plane-wave PAW DFT, with a cutoff of 570 eV (around which the plane waves fade out), a 2×2 mesh of k-points shifted from Γ by 0.5 and 0.5 of a step, Gaussian smearing of 0.01 eV and a dipole correction. Each gas is one molecule in a box, at the same cutoff. Structures were converged on r²SCAN+rVV10's own forces, to 0.03 eV/Å unless a doubt says otherwise, by our optimiser, in which a learned potential only chooses the next point. Each energy is then a single point with a search for lower electronic states, magnetic ones included. The values in HSE06-D3(BJ), rev-vdW-DF2 and RPBE are such single points on r²SCAN+rVV10's structures, and not those methods' own minima or saddles. RPBE has no dispersion term, so can put a state that dispersion binds, as it does a large adsorbed molecule, far too high.", "search": "Paths were searched with the potential PET-MAD (PET-MAD-S 1.6, learned from r²SCAN without spin), with D3(BJ) added. From 2 choices of reacting atoms it relaxed 282 poses with the bonds half made, tried to climb from 2 of them to saddles, and drove the bonds from 30 other starts, and found 23 paths, repeats included. 3 of the lowest paths were then tried in DFT. The record gives one that runs downhill from the gas if there is one, and otherwise the lowest, preferring those without side reactions. Each saddle has a negative curvature in DFT, and was followed down on both sides. A lower path, or another reaction altogether, may exist. Any barrier between the gas and the path's start wasn't searched for in DFT. Beside those counts, a second search from 20 new starts, with another learned potential, offered DFT one further path. The path that is given came from it. The lowest product was sought from poses of the whole gas, and then by 637 relaxations in another learned potential, with the fragments set down at random sites or as in like cases' products. DFT relaxed 5 of the forms that those searches gave. The times that are listed leave out those searches' runs on the potentials.", "zero_point_terms": "They are harmonic, from the vibrations of 16 atoms at and around the reacting bonds, with all the others held.", "warnings": "The optimiser's points go through the program's interface for dynamics, which can warn of a trajectory's energy whenever the search jumps to an unrelated structure. A real change of electronic state at a given structure shows against its single point, and is then listed as a doubt."}, "known_errors": ["This sort of step hasn't been checked against measurements. Where 17 saddles from the same search were set against experiments, mostly for small molecules on silicon and metals, r²SCAN+rVV10's energy from the gas was off by 0.38 eV on average (70% of their mean size), and too low in 16.", "In a random 44 steps with a whole barrier, a harder search from another seed moved that by a mean 0.04 eV (3%), and lowered no highest saddle by over 0.05 eV, but in two it found only a barrier 0.3 or 0.5 eV (5 or 48%) higher. Of eight with a partial or stray path, it lowered one by 1.05 eV (75% of those barriers' mean). Of 11 with no barrier, it gave a saddle in one. ", "Energies are electronic ones, extrapolated to no smearing, with no zero-point, thermal or entropy terms and no spin–orbit coupling. They hold for this slab and coverage, and the slab's size wasn't varied for this case.", "The usual search tries only some starts, at nearby pairs of sites, so for a dissociation it can miss a much easier route, such as an attack from another side or by a farther atom."], "doubts": ["This slab is the plain cut of the crystal's low-temperature form, and leaves out any reconstruction of the real face.", "Some of these results are doubtful; see the notes after them."], "reacting_bonds": {"mechanism_searched": "One S–F bond parts. The halves were drawn towards open atoms of the surface, but are free to end anywhere, or to part further.", "site_and_mechanism": "with F drawn to Ti and S to O", "bonds_to_break": ["F106–S105"], "pairs_that_the_search_drew_together": ["Ti81–F106", "O93–S105"]}, "outcome": "One saddle was found on the path. The lowest product found with no other bond of the gas parted is F (on 1 Ti) + SF₅ (on 1 O and 2 Ti).", "values": [{"quantity": "barrier", "definition": "The energy of the saddle less that of the path's start.", "eV": {"r²SCAN+rVV10": 0.94, "HSE06-D3(BJ)": 1.75, "rev-vdW-DF2": 0.54, "RPBE": 0.73}, "agreement": "The slab's 3 methods with dispersion span 1.21 eV, or 129% of r²SCAN+rVV10's value.", "zero_point_term_to_add_eV": {"r²SCAN+rVV10": -0.14}}, {"quantity": "saddle's energy from the gas", "definition": "The energy of the saddle less that of the reactants apart. It's negative where the saddle lies below the gas's level.", "eV": {"r²SCAN+rVV10": 0.58, "HSE06-D3(BJ)": 1.39, "rev-vdW-DF2": 0.31, "RPBE": 0.96}, "agreement": "The slab's 3 methods with dispersion agree on the sign, and span 1.08 eV, or 186% of r²SCAN+rVV10's value. RPBE, without dispersion, has the same sign as r²SCAN+rVV10.", "zero_point_term_to_add_eV": {"r²SCAN+rVV10": -0.13}}, {"quantity": "reverse barrier", "definition": "The energy of the saddle less that of the path's end.", "eV": {"r²SCAN+rVV10": 1.92, "HSE06-D3(BJ)": 1.23, "rev-vdW-DF2": 2.27, "RPBE": 2.38}, "agreement": "The slab's 3 methods with dispersion span 1.04 eV, or 54% of r²SCAN+rVV10's value.", "zero_point_term_to_add_eV": {"r²SCAN+rVV10": 0.01}}, {"quantity": "largest rise", "definition": "Each method's own largest rise from one state to a later one, between the reactants and the products, among the states that it calculated. In r²SCAN+rVV10 it's from the path's start to the saddle.", "eV": {"r²SCAN+rVV10": 0.94, "HSE06-D3(BJ)": 1.75, "rev-vdW-DF2": 0.54, "RPBE": 0.96}, "agreement": "The slab's 3 methods with dispersion span 1.21 eV, or 129% of r²SCAN+rVV10's value.", "zero_point_term_to_add_eV": {"r²SCAN+rVV10": -0.14}}, {"quantity": "adsorption energy", "definition": "The energy of the path's start less that of the reactants apart. It's negative where the gas binds, before it reacts. Only places near the reacting sites were searched.", "eV": {"r²SCAN+rVV10": -0.36, "HSE06-D3(BJ)": -0.35, "rev-vdW-DF2": -0.23, "RPBE": 0.22}, "agreement": "The slab's 3 methods with dispersion agree on the sign, and span 0.13 eV, or 36% of r²SCAN+rVV10's value. RPBE, without dispersion, has the opposite sign to r²SCAN+rVV10.", "zero_point_term_to_add_eV": {"r²SCAN+rVV10": 0.01}}, {"quantity": "reaction energy", "definition": "The energy of the path's end less that of the reactants apart. It's negative where the step releases energy. The product is the minimum in which this path ends, and may not be the lowest.", "eV": {"r²SCAN+rVV10": -1.34, "HSE06-D3(BJ)": 0.17, "rev-vdW-DF2": -1.96, "RPBE": -1.42}, "agreement": "The slab's 3 methods with dispersion disagree on the sign, and span 2.13 eV, or 159% of r²SCAN+rVV10's value. RPBE, without dispersion, has the same sign as r²SCAN+rVV10.", "zero_point_term_to_add_eV": {"r²SCAN+rVV10": -0.15}}, {"quantity": "reaction energy to the lowest product found", "definition": "The energy of the same bond's splitting, to the lowest product of a separate search over sites and conformers, which a learned potential proposed and DFT relaxed. No path to that product was calculated. This case's series take this value. In it S105 is bonded to O89, F108, F111, F109, F110 and F107; F106 is bonded to Ti88.", "eV": {"r²SCAN+rVV10": -2.64, "HSE06-D3(BJ)": -2.66, "rev-vdW-DF2": -2.37, "RPBE": -1.48}, "agreement": "The slab's 3 methods with dispersion agree on the sign, and span 0.29 eV, or 11% of r²SCAN+rVV10's value. RPBE, without dispersion, has the same sign as r²SCAN+rVV10."}], "notes": ["HSE06-D3(BJ)'s values are less sure, since the program warned of the saddle and the path's end (gap may close, unstable filling).", "rev-vdW-DF2's values are less sure, since the program warned of the path's end (unconfirmed state).", "RPBE's values are less sure, since the program warned of the path's end (unconfirmed state)."], "states": {"about": "All of these are r²SCAN+rVV10's, unless a key names another method. An atom's number is its place in the cell, and a bonded neighbour is any atom within about 1.3 times the sum of the covalent radii, which at a saddle can be a mere contact. Energies count from the surface before the step, with any arriving gas far away. An imaginary wavenumber is from DFT's curvature along a direction that the optimiser's model gave, so its size is a lower limit. Atoms' moments are Hirshfeld's. A slab's gap and edges are those of the whole thin slab at its k-points, surface states and underside included, so they aren't the material's own. Those points omit Γ, so they can overstate even the slab's gap, and serve only to compare states. Where a molecule has no bound empty level, its LUMO is a state of its box. The dipole is the whole cell's, and is positive where its positive end is on top.", "in_order": [{"state": "the surface before the step", "is": "a minimum", "bonded_neighbours_Å": {"Ti81": "O89 1.85, O77 1.85, O101 1.86, O97 2.04, O93 2.05", "O93": "Ti88 1.85, Ti81 2.05, Sr71 2.63, Sr66 2.70"}, "bader_charges_e": {"Ti81": 2.29, "O93": -1.25}, "gap_eV": {"r²SCAN+rVV10": 1.88, "HSE06-D3(BJ)": 3.03}, "band_edges_from_the_vacuum_eV": {"r²SCAN+rVV10": {"highest_filled": -5.64, "lowest_empty": -3.76}, "HSE06-D3(BJ)": {"highest_filled": -6.31, "lowest_empty": -3.28}}, "dipole_e_Å": 0.0}, {"state": "the arriving gas", "is": "a molecule of SF₆", "lengths_Å": {"F106–S105": 1.57}, "bonded_neighbours_Å": {"S105": "F107 1.57, F111 1.57, F109 1.57, F110 1.57, F106 1.57, F108 1.57", "F106": "S105 1.57"}, "bader_charges_e": {"S105": 4.15, "F106": -0.69}, "homo_lumo_gap_eV": {"r²SCAN+rVV10": 8.23, "HSE06-D3(BJ)": 10.01}}, {"state": "the path's start", "is": "a minimum", "energy_eV": -0.36, "lengths_Å": {"F106–S105": 1.61, "Ti81–F106": 2.45, "O93–S105": 3.65}, "bonded_neighbours_Å": {"Ti81": "O89 1.84, O101 1.86, O77 1.86, O97 2.04, O93 2.06, F106 2.45", "O93": "Ti88 1.85, Ti81 2.06, Sr71 2.60, Sr66 2.67", "S105": "F109 1.56, F111 1.57, F110 1.57, F107 1.57, F108 1.57, F106 1.61", "F106": "S105 1.61, Ti81 2.45"}, "bader_charges_e": {"Ti81": 2.3, "O93": -1.24, "S105": 4.14, "F106": -0.7, "sum over the atoms from the gas": -0.02}, "gap_eV": {"r²SCAN+rVV10": 1.89, "HSE06-D3(BJ)": 3.04}, "dipole_e_Å": 0.12}, {"state": "the saddle", "is": "a saddle", "energy_eV": 0.58, "lengths_Å": {"F106–S105": 1.89, "Ti81–F106": 2.1, "O93–S105": 3.43}, "imaginary_wavenumber_per_cm": 452, "bonded_neighbours_Å": {"Ti81": "O89 1.83, O101 1.86, O77 1.95, O97 2.07, O93 2.08, F106 2.10", "O93": "Ti88 1.82, Ti81 2.08, Sr71 2.51, Sr66 2.54", "S105": "F111 1.57, F110 1.57, F108 1.60, F109 1.61, F107 1.81, F106 1.89", "F106": "S105 1.89, Ti81 2.10"}, "bader_charges_e": {"Ti81": 2.34, "O93": -1.21, "S105": 3.33, "F106": -0.6, "sum over the atoms from the gas": -0.5}, "moments_muB": {"cell": 0.0, "S105": 0.2}, "gap_eV": {"r²SCAN+rVV10": 0.02, "HSE06-D3(BJ)": 0.05}, "dipole_e_Å": -0.18, "other_bonds_since_the_reactants": "Ti88–F107 formed"}, {"state": "the path's end", "is": "a minimum", "energy_eV": -1.34, "lengths_Å": {"F106–S105": 3.18, "Ti81–F106": 1.79, "O93–S105": 3.47}, "bonded_neighbours_Å": {"Ti81": "F106 1.79, O89 1.87, O101 1.93, O97 2.04, O93 2.08, O77 2.17", "O93": "Ti88 1.84, Ti81 2.08, Sr71 2.57, Sr66 2.61", "S105": "F111 1.54, F108 1.54, F110 1.58, F107 2.04", "F106": "Ti81 1.79"}, "bader_charges_e": {"Ti81": 2.39, "O93": -1.2, "S105": 2.75, "F106": -0.66, "sum over the atoms from the gas": -1.28}, "moments_muB": {"cell": -1.6}, "gap_eV": {"r²SCAN+rVV10": 0.01, "HSE06-D3(BJ)": 0.01}, "dipole_e_Å": -0.55, "other_bonds_since_the_reactants": "Ti82–F109 and Ti88–F107 formed, and S105–F109 parted"}]}, "structures": {"about": "Positions in Å of the reacting groups and the atoms that hold them, with the vacuum along +z. The minima and saddles are r²SCAN+rVV10's. The slab is periodic in its plane, so two bonded atoms may be printed a cell apart.", "the path's start": "Sr66 2.72 5.47 11.95; Sr71 5.47 2.73 11.95; O77 2.75 2.73 11.85; Ti81 2.66 2.74 13.71; Ti82 2.67 8.24 13.70; Ti88 5.43 5.49 13.69; O89 1.42 1.38 13.80; O93 4.19 4.13 13.73; O97 4.17 1.36 13.78; O101 1.43 4.13 13.76; S105 3.24 4.00 17.25; F106 2.92 2.88 16.15; F107 4.72 4.09 16.72; F108 3.67 2.86 18.24; F109 2.80 5.12 16.25; F110 1.76 3.88 17.77; F111 3.55 5.08 18.35", "the saddle": "Sr66 2.71 5.47 11.92; Sr71 5.46 2.73 11.91; O77 2.70 2.69 11.85; Ti81 2.65 2.75 13.79; Ti82 2.68 8.25 13.69; Ti88 5.39 5.47 13.75; O89 1.42 1.39 13.84; O93 4.16 4.15 13.52; O97 4.18 1.36 13.73; O101 1.41 4.13 13.74; S105 3.73 4.51 16.90; F106 3.20 3.06 15.80; F107 5.13 5.01 15.88; F108 4.71 3.49 17.65; F109 2.77 5.49 16.05; F110 2.52 4.09 17.83; F111 4.13 5.68 17.87", "the path's end": "Sr66 2.74 5.46 11.96; Sr71 5.43 2.75 11.95; O77 2.74 2.73 11.84; Ti81 2.66 2.72 14.01; Ti82 2.65 8.24 13.96; Ti88 5.40 5.49 13.85; O89 1.39 1.37 13.77; O93 4.16 4.13 13.71; O97 4.16 1.35 13.76; O101 1.38 4.14 13.74; S105 3.57 5.82 16.68; F106 2.75 2.88 15.79; F107 5.40 5.58 15.82; F108 3.99 4.59 17.50; F109 2.84 8.03 15.78; F110 2.21 5.98 17.47; F111 4.30 6.87 17.53"}, "notes_on_the_results": {"doubts": ["By the path's end, S105–F109 parted too. The search didn't ask for that, and the energies include it.", "The total spin changes between the saddle and the path's end. The crossing between the spin states wasn't calculated, and may lie higher or slow the step.", "In the path's end the total moment doesn't fit the number of electrons, since levels are partly filled over the k-points. That is no true spin state of one reacting site.", "The program warned of the electronic state or energy of the path's end (unconfirmed state)."]}, "run_times": ["search for the step's paths with the learned potential PET-MAD and D3(BJ), 2 runs (111 atoms): 3,416 to 4,674 s each on 16 vCPUs (AMD EPYC).", "starts for a second search with the learned potential PET-MAD and D3(BJ), 2 runs (111 atoms): 356 to 581 s each on 8 vCPUs (AMD EPYC, Intel Xeon).", "searches for saddles and their ends with a learned potential, and not DFT, 2 runs (111 atoms): 92 to 109 s each on one shared H100.", "single points on a second search's paths with the learned potential PET-MAD and D3(BJ), 2 runs (111 atoms): 81 to 90 s each on 4 vCPUs (AMD EPYC, Intel Xeon).", "r²SCAN+rVV10 relaxation, with the learned potential PET-MAD choosing the steps, 10 runs (104 to 111 atoms): 113 to 390 s each on 16 vCPUs (AMD EPYC, AMD EPYC 9755, Intel Xeon, Intel Xeon 6975P-C, Intel Xeon Platinum 8488C).", "r²SCAN+rVV10 single point, with a search for lower electronic states, 16 runs (104 to 111 atoms): 248 to 4,753 s each on 16 vCPUs (AMD EPYC, AMD EPYC 9755, Intel Xeon, Intel Xeon 6975P-C, Intel Xeon Platinum 8488C).", "r²SCAN+rVV10 relaxation of a molecule in the DFT code, with the learned potential PET-MAD choosing the steps (7 atoms): 19 s on 8 vCPUs (AMD EPYC).", "r²SCAN+rVV10 single point of a molecule in the DFT code, with a search for lower electronic states (7 atoms): 17 s on 8 vCPUs (AMD EPYC).", "r²SCAN+rVV10 search for saddles and their ends in the DFT code, with the learned potential PET-MAD choosing the steps, 3 runs (111 atoms): 2,320 to 21,378 s each on 16 vCPUs (AMD EPYC, Intel Xeon).", "search for the lowest product with the learned potential PET-MAD and D3(BJ) (111 atoms): 719 s on 16 vCPUs (AMD EPYC).", "rev-vdW-DF2 single point of a molecule in the DFT code, with a search for lower electronic states (7 atoms): 13 s on 8 vCPUs (AMD EPYC).", "RPBE single point of a molecule in the DFT code, with a search for lower electronic states (7 atoms): 8 s on 8 vCPUs (AMD EPYC).", "HSE06-D3(BJ) single point of a molecule in the DFT code, with a search for lower electronic states (7 atoms): 31 s on 8 vCPUs (AMD EPYC).", "ωB97M-V single point of a molecule in the DFT code, with a search for lower electronic states (7 atoms): 125 s on 8 vCPUs (Intel Xeon).", "rev-vdW-DF2 single point, with a search for lower electronic states, 4 runs (104 to 111 atoms): 122 to 368 s each on 16 vCPUs (AMD EPYC, AMD EPYC 9755, AMD EPYC 9R45, Intel Xeon).", "RPBE single point, with a search for lower electronic states, 4 runs (104 to 111 atoms): 111 to 349 s each on 16 vCPUs (AMD EPYC, AMD EPYC 9755, Intel Xeon).", "HSE06-D3(BJ) single point, with a search for lower electronic states, 2 runs (104 to 111 atoms): 1,030 to 1,197 s each on 16 vCPUs (Intel Xeon).", "ωB97M-V single point, with a search for lower electronic states, 2 runs (104 to 111 atoms): 3,783 to 4,583 s each on 16 vCPUs (AMD EPYC, Intel Xeon).", "r²SCAN+rVV10 force constants by finite differences in the DFT code, 7 runs (104 to 111 atoms): 839 to 15,937 s each on 16 vCPUs (AMD EPYC, Intel Xeon, Intel Xeon 6975P-C).", "r²SCAN+rVV10 force constants by finite differences in the DFT code (7 atoms): 94 s on 8 vCPUs (AMD EPYC).", "HSE06-D3(BJ) single point, with a search for lower electronic states, 2 runs (111 atoms): 36 to 38 s each on one H100.", "ωB97M-V single point, with a search for lower electronic states, 2 runs (111 atoms): 81 to 84 s each on one H100.", "rev-vdW-DF2 single points on 3 structures in the DFT code, with a search for lower electronic states (111 atoms): 2,900 s on 16 vCPUs (Intel Xeon).", "RPBE single points on 3 structures in the DFT code, with a search for lower electronic states (111 atoms): 1,396 s on 16 vCPUs (Intel Xeon).", "HSE06-D3(BJ) single points on 3 structures in the DFT code, with a search for lower electronic states (111 atoms): 158 s on one H100."]}